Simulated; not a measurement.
{"formula": "ScAl7N8", "space_group": "Cm", "property": "a dopant's or impurity's charge states, levels and formation energy", "of": {"defect": "Sr on Sc's site"}, "series": ["Guests on Sc's site in ScAl7N8 (Cm)", "Sr on Sc's site in different crystals"], "results": {"r²SCAN": {"method": {"name": "r²SCAN supercell at one k-point, searched from several starting structures in PBEsol, corrected for its size, and set against HSE06's band edges, with the energies of the states that are stable or nearly so from a larger supercell of 128 atoms", "program": "VASP 6.6.1 for the supercells and the alignment of the band edges, and our DFT code for the host's permittivities, gap in HSE06 and competing phases, with our own scripts for the search, the relaxations and the size correction", "known_error": "As it's run here, 23 levels of single acceptors were 0.20 eV from measured ones on average, or 48% of their mean depth, and mostly too deep. It gave no value for 1 more, which may be the harder ones. The tests of the method as it's run here weren't blind: the calculation, and our rules for which values count, were refined after results on those cases had been seen, though nothing was fitted to them. With earlier builds and no larger supercell, a blind test missed our pass mark on 15 acceptors, whose depths were 0.20 eV from measured ones on average (75% of the mean depth), and mostly too large. Localised holes have come out as much as 0.8 eV too deep, which for Zn in Ga₂O₃ was 108% of the measured depth. Formation energies were checked only for 8 interstitial 3d metals in Si, and were 0.43 eV (16%) from measured ones on average, and mostly too low.", "formation_energies": "They are VASP's, all raised by 0.06 eV, which is our DFT code's difference from it on single points at a charge of −1, each with its own elements. That is because VASP's PAW files here are lighter."}, "values": {"host_band_gap_in_HSE06_eV": 5.35, "stable_charges": [1, 0, -1], "further_charges_may_be_stable": true, "transition_levels": [{"charges": "+1/0", "above_valence_band_eV": null, "below_conduction_band_eV": null}, {"charges": "0/-1", "rests_on": "the carrier's orbital in the distorted cell without it, which avoids self-interaction", "above_valence_band_eV": 1.98, "below_conduction_band_eV": 3.37, "kind": "hole localised at the defect"}], "formation_energy_with_fermi_level_at_valence_band_top_eV": {"+1": null, "0": 3.41, "-1": 5.39}, "formation_energy_with_fermi_level_in_mid_gap_eV": 2.71, "growth_for_these_energies": {"favours_the_defect": "most", "chemical_potentials_from_elements_at_0_K_eV": {"Sr": -0.75, "Sc": -3.33}, "in_equilibrium_with": ["the phases into which the crystal would decompose, in its place", "N₂ gas at 1000 K and 1 bar", "solid Sr₃Al₃N₅ from the Materials Project", "solid AlN from the Materials Project", "solid ScN from the Materials Project"]}, "unpaired_electrons": {"+1": 2, "0": 1, "-1": 0}, "capture_of_a_carrier": {"charge_before": 0, "captures": "electron", "zero_phonon_line_eV": 3.37, "relaxation_energy_eV": 0.74, "mean_phonon_energy_meV": 70, "huang_rhys_factor": 10.5, "classical_barrier_to_nonradiative_capture_eV": 2.35, "emission_peak_if_radiative_eV": 2.63, "emission_width_at_300_K_eV": 0.57}}, "bader_charges": {"method": "Bader's partition of r²SCAN's density in our DFT code, on VASP's structures and spins, in units of e. They are usually much smaller than formal charges.", "by_the_cell's_charge": {"+2": {"guest": 1.46, "atom_that_it_replaces": 1.87, "nearest_neighbours": [{"element": "N", "count": 4, "mean_charge": -1.97, "in_the_perfect_crystal": -2.34}]}, "+1": {"guest": 1.43, "atom_that_it_replaces": 1.87, "nearest_neighbours": [{"element": "N", "count": 4, "mean_charge": -2.11, "in_the_perfect_crystal": -2.34}]}, "−1": {"guest": 1.37, "atom_that_it_replaces": 1.87, "nearest_neighbours": [{"element": "N", "count": 4, "mean_charge": -2.4, "in_the_perfect_crystal": -2.34}]}}}, "second_code": {"method": "Our DFT code repeated the stable states in r²SCAN as single points on VASP's structures and spins, with its own PAW files and its own energies of the elements. It then searched each for a lower electronic state, with the spin free and the atoms held. The structures, the band edges, any change in a larger supercell and any hydrogen-like estimate are taken from the first calculation, so those aren't checked. For a localised carrier only the closed shell at its structure was repeated, since its energy is taken from that.", "levels_above_valence_band": {"(0/−1)": {"VASP_eV": 1.98, "dft_eV": 1.95, "difference_as_percent_of_the_gap": -0.5}}, "formation_energy_from_the_elements_in_mid_gap": {"VASP_eV": 5.24, "dft_eV": 5.3, "difference_as_percent": 1.2}, "search_by_charge": {"+2": "It found no state more than 0.05 eV lower.", "+1": "It found no state more than 0.05 eV lower.", "−1": "It found no state more than 0.05 eV lower."}}}, "HSE06": {"method": {"name": "HSE06 supercell at one k-point, with the atoms relaxed from where r²SCAN left them after a search in PBEsol, and corrected for its size, with r²SCAN's changes of energy in a larger supercell of 128 atoms", "program": "Our DFT code, after the semilocal runs in VASP 6.6.1, with our own scripts for the search, the relaxations and the size correction", "known_error": "As it's run here, 22 levels of single acceptors were 0.12 eV from measured ones on average, or 29% of their mean depth. It gave no value for 2 more, which may be the harder ones. The tests of the method as it's run here weren't blind: the calculation, and our rules for which values count, were refined after results on those cases had been seen, though nothing was fitted to them. It usually binds a localised hole less deeply than the study in r²SCAN does."}, "values": {"host_band_gap_eV": 5.35, "stable_charges": null, "transition_levels": [{"charges": "+2/+1", "above_valence_band_eV": null, "below_conduction_band_eV": null}, {"charges": "+1/0", "above_valence_band_eV": null, "below_conduction_band_eV": null}, {"charges": "0/-1", "above_valence_band_eV": 1.64, "below_conduction_band_eV": 3.71}], "capture_of_a_carrier": {"charge_before": 0, "captures": "electron", "zero_phonon_line_eV": 3.71, "relaxation_energy_eV": 0.83, "mean_phonon_energy_meV": 71, "huang_rhys_factor": 11.8, "classical_barrier_to_nonradiative_capture_eV": 2.47, "emission_peak_if_radiative_eV": 2.87, "emission_width_at_300_K_eV": 0.61}}}, "DD-RSH-CAM": {"method": {"name": "DD-RSH-CAM supercell at one k-point, with the atoms relaxed from where r²SCAN left them after a search in PBEsol, and corrected for its size, with r²SCAN's changes of energy in a larger supercell of 128 atoms", "program": "Our DFT code, after the semilocal runs in VASP 6.6.1, with our own scripts for the search, the relaxations and the size correction", "known_error": "As it's run here, 20 levels of single acceptors were 0.53 eV from measured ones on average, or 122% of their mean depth, and mostly too deep. We count that as a miss. It gave no value for 4 more, which may be the harder ones. The tests of the method as it's run here weren't blind: the calculation, and our rules for which values count, were refined after results on those cases had been seen, though nothing was fitted to them. Localised holes have come out over 1 eV too deep, which for Li in MgO is over 150% of the measured depth."}, "values": {"host_band_gap_eV": 6.0, "stable_charges": null, "transition_levels": [{"charges": "+2/+1", "above_valence_band_eV": null, "below_conduction_band_eV": null}, {"charges": "+1/0", "above_valence_band_eV": null, "below_conduction_band_eV": null}, {"charges": "0/-1", "above_valence_band_eV": 2.26, "below_conduction_band_eV": 3.74}], "capture_of_a_carrier": {"charge_before": 0, "captures": "electron", "zero_phonon_line_eV": 3.74, "relaxation_energy_eV": 0.93, "mean_phonon_energy_meV": 73, "huang_rhys_factor": 12.7, "classical_barrier_to_nonradiative_capture_eV": 2.13, "emission_peak_if_radiative_eV": 2.81, "emission_width_at_300_K_eV": 0.65}}}}, "agreement": "This defect has no settled list of stable charges in HSE06 or DD-RSH-CAM, so the functionals aren't compared on those, or on whether it has donor or acceptor levels. The one level that can be compared is (0/−1): r²SCAN, HSE06 and DD-RSH-CAM put it 37%, 31% and 38% of the way up their gaps, and differ by 7% of the gap. Levels that aren't settled in r²SCAN, HSE06 and DD-RSH-CAM are left out of this comparison, and may differ more. These results aren't independent: the hybrids start from r²SCAN's structures and spins, or from each other's, and try no other charge, and r²SCAN takes HSE06's band edges.", "formation_energy_from_the_elements_in_mid_gap": {"about": "The guest comes from its element at 0 K, and any atom that it replaces returns to its own, so no compound limits their chemical potentials. The Fermi level is in the middle of HSE06's gap, and each method has its own lowest charge there. The elements have r²SCAN's structures and magnetic orders in each method, but for weak moments and moves worth under 0.05 eV, and any change that r²SCAN found in a larger supercell is added in each. Unless it's noted otherwise, the r²SCAN and rev-vdW-DF2 values are VASP's, shifted by our DFT code's difference from it on single points in r²SCAN. The HSE06 value comes from the same code and supercells as its levels, with no dispersion forces. The rev-vdW-DF2 value comes from single points in VASP on r²SCAN's structures and spins, at each charge within 0.5 eV of the lowest in r²SCAN. HSE06's and rev-vdW-DF2's formation energies haven't been checked against measurements. HSE06's value rests on elemental Sc, and a hybrid is poorly suited to a metal with partly filled d bands.", "r²SCAN": {"program": "VASP, shifted towards our DFT code", "charge": -1, "energy_eV": 5.3}, "HSE06": {"program": "our DFT code", "charge": -1, "energy_eV": 5.39, "by_charge_with_fermi_level_at_valence_band_top_eV": {"0": 6.43, "−1": 8.07}}, "rev-vdW-DF2": {"program": "VASP, shifted towards our DFT code", "charge": -1, "energy_eV": 4.97}, "agreement": {"on_the_sign": "they agree", "spread_eV": 0.42, "spread_as_percent_of_the_mean_size": 8}}, "explaining_quantities": {"about": "These are for the first supercell, and the charges that came out stable, except those whose energy is only an estimate. Each functional relaxes from the last one's structure, and stops once it's predicted to gain under 8 meV more (16 in r²SCAN, after its first step), so distances may be a few hundredths of an Å off its own minimum, or still the last one's. One k-point can split bonds that should be equal, by as much as 6% for a soft centre in a narrow gap, and so a splitting of that size doesn't show a real distortion. A guest's move off its site may be false too. Orbitals are Kohn–Sham ones at the supercell's one k-point, which misses the band edges, and count from that functional's own valence-band top with no correction for the cell's charge, so they aren't transition levels. The nearest atoms needn't all be bonded.", "host_band_edges_on_r²SCAN's_structure_with_the_mean_potentials_aligned": {"r²SCAN": {"valence_band_top_eV": 0.0, "conduction_band_bottom_eV": 4.67}, "HSE06": {"valence_band_top_eV": -0.62, "conduction_band_bottom_eV": 4.72}}, "host_static_permittivity_in_r²SCAN_principal_values": [8.4, 8.5, 10.1], "r²SCAN": {"moments_and_shares": "within VASP's atomic spheres", "nearest_atoms_of_the_replaced_atom_Å": {"N": [2.03, 2.03, 2.04, 2.07]}, "by_charge": {"+2": {"is_settled": false, "nearest_atoms_Å": {"N": [2.29, 2.29, 2.29, 2.33]}, "guest_off_its_site_Å": 0.07, "largest_move_of_a_host_atom_Å": 0.3, "the_cell's_moment_μB": 3, "moment_on_the_guest_μB": 0.28, "highest_filled_orbital": {"eV": 0.26, "percent_on_the_guest": 10}, "lowest_empty_orbital": {"eV": 0.8, "percent_on_the_guest": 16}}, "+1": {"is_settled": false, "no_atom_moved_in_this_functional": true, "nearest_atoms_Å": {"N": [2.27, 2.27, 2.27, 2.36]}, "guest_off_its_site_Å": 0.11, "largest_move_of_a_host_atom_Å": 0.28, "the_cell's_moment_μB": 2, "moment_on_the_guest_μB": 0.18, "highest_filled_orbital": {"eV": 0.52, "percent_on_the_guest": 14}, "lowest_empty_orbital": {"eV": 0.9, "percent_on_the_guest": 15}}, "0": {"nearest_atoms_Å": {"N": [2.25, 2.27, 2.27, 2.34]}, "guest_off_its_site_Å": 0.18, "largest_move_of_a_host_atom_Å": 0.38, "percent_of_the_trapped_carrier_on_the_guest": 17}, "-1": {"no_atom_moved_in_this_functional": true, "nearest_atoms_Å": {"N": [2.27, 2.27, 2.28, 2.34]}, "guest_off_its_site_Å": 0.08, "largest_move_of_a_host_atom_Å": 0.34, "the_cell's_moment_μB": 0, "highest_filled_orbital": {"eV": 0.89, "percent_on_the_guest": 14}, "lowest_empty_orbital": {"eV": 5.39, "percent_on_the_guest": 3}}}}, "HSE06": {"moments_and_shares": "Hirshfeld's and Voronoi's, in our DFT code", "nearest_atoms_of_the_replaced_atom_Å": {"N": [2.02, 2.02, 2.03, 2.07]}, "by_charge": {"+2": {"is_settled": false, "nearest_atoms_Å": {"N": [2.29, 2.29, 2.29, 2.34]}, "guest_off_its_site_Å": 0.08, "largest_move_of_a_host_atom_Å": 0.3, "the_cell's_moment_μB": 3, "moment_on_the_guest_μB": 0.24, "highest_filled_orbital": {"eV": 0.31, "percent_on_the_guest": 5}, "lowest_empty_orbital": {"eV": 1.65, "percent_on_the_guest": 8}}, "+1": {"is_settled": false, "nearest_atoms_Å": {"N": [2.25, 2.27, 2.28, 2.34]}, "guest_off_its_site_Å": 0.17, "largest_move_of_a_host_atom_Å": 0.35, "the_cell's_moment_μB": 2, "moment_on_the_guest_μB": 0.16, "highest_filled_orbital": {"eV": 0.38, "percent_on_the_guest": 6}, "lowest_empty_orbital": {"eV": 1.89, "percent_on_the_guest": 8}}, "0": {"is_settled": false, "nearest_atoms_Å": {"N": [2.27, 2.27, 2.27, 2.35]}, "guest_off_its_site_Å": 0.17, "largest_move_of_a_host_atom_Å": 0.4, "the_cell's_moment_μB": 1, "moment_on_the_guest_μB": 0.08, "highest_filled_orbital": {"eV": 0.58, "percent_on_the_guest": 7}, "lowest_empty_orbital": {"eV": 2.3, "percent_on_the_guest": 8}}, "-1": {"is_settled": false, "nearest_atoms_Å": {"N": [2.27, 2.27, 2.28, 2.34]}, "guest_off_its_site_Å": 0.08, "largest_move_of_a_host_atom_Å": 0.35, "the_cell's_moment_μB": 0, "highest_filled_orbital": {"eV": 0.78, "percent_on_the_guest": 7}, "lowest_empty_orbital": {"eV": 6.16, "percent_on_the_guest": 2}}}}, "DD-RSH-CAM": {"moments_and_shares": "Hirshfeld's and Voronoi's, in our DFT code", "nearest_atoms_of_the_replaced_atom_Å": {"N": [2.02, 2.02, 2.03, 2.07]}, "by_charge": {"+2": {"is_settled": false, "nearest_atoms_Å": {"N": [2.28, 2.28, 2.28, 2.33]}, "guest_off_its_site_Å": 0.09, "largest_move_of_a_host_atom_Å": 0.3, "the_cell's_moment_μB": 3, "moment_on_the_guest_μB": 0.25, "highest_filled_orbital": {"eV": 0.21, "percent_on_the_guest": 5}, "lowest_empty_orbital": {"eV": 2.77, "percent_on_the_guest": 9}}, "+1": {"is_settled": false, "nearest_atoms_Å": {"N": [2.25, 2.26, 2.26, 2.33]}, "guest_off_its_site_Å": 0.15, "largest_move_of_a_host_atom_Å": 0.33, "the_cell's_moment_μB": 2, "moment_on_the_guest_μB": 0.17, "highest_filled_orbital": {"eV": 0.39, "percent_on_the_guest": 6}, "lowest_empty_orbital": {"eV": 3.05, "percent_on_the_guest": 9}}, "0": {"is_settled": false, "nearest_atoms_Å": {"N": [2.26, 2.26, 2.28, 2.33]}, "guest_off_its_site_Å": 0.16, "largest_move_of_a_host_atom_Å": 0.4, "the_cell's_moment_μB": 1, "moment_on_the_guest_μB": 0.08, "highest_filled_orbital": {"eV": 0.52, "percent_on_the_guest": 7}, "lowest_empty_orbital": {"eV": 3.57, "percent_on_the_guest": 9}}, "-1": {"is_settled": false, "nearest_atoms_Å": {"N": [2.27, 2.27, 2.27, 2.34]}, "guest_off_its_site_Å": 0.08, "largest_move_of_a_host_atom_Å": 0.34, "the_cell's_moment_μB": 0, "highest_filled_orbital": {"eV": 0.75, "percent_on_the_guest": 7}, "lowest_empty_orbital": {"eV": 6.95, "percent_on_the_guest": 2}}}}}, "structure": {"host": {"relaxed_in": "r²SCAN", "relaxed_by": "our DFT code", "cell": {"a": 10.037, "b": 6.322, "c": 7.426, "beta": 132.42}, "sites": [["Sc", "2a", 0, 0, 0], ["Al", "2a", 0.0914, 0, 0.6677], ["Al", "2a", 0.5068, 0, 0.0055], ["Al", "2a", 0.5827, 0, 0.6645], ["Al", "4b", 0.2545, 0.253, 0.5017], ["Al", "4b", 0.3413, 0.2476, 0.1728], ["N", "2a", 0.2063, 0, 1.0004], ["N", "2a", 0.2828, 0, 0.6684], ["N", "2a", 0.7005, 0, 0.0034], ["N", "2a", 0.7621, 0, 0.6476], ["N", "4b", 0.0329, 0.2643, 0.1804], ["N", "4b", 0.4455, 0.2523, 0.5034]], "starting_structure": "an ordered model of a disordered alloy, made by putting other elements into a structure from the Materials Project or the Crystallography Open Database and relaxing it with the learned potential PET-OMat"}, "defect_in_r²SCAN": {"supercell_vectors_Å": [[-5.012, 6.322, 5.48], [5.012, 6.322, -5.48], [-5.026, 6.322, -5.484]], "the_16_nearest_atoms_from_the_guest_by_charge_Å": {"+2, not settled": [["N", -0.66, 0.0, -2.19], ["N", -0.61, 1.89, 1.15], ["N", -0.61, -1.89, 1.15], ["N", 2.33, 0.0, 0.03], ["N", -2.92, 0.0, 0.04], ["Al", -2.52, -1.62, 1.0], ["Al", -2.52, 1.62, 1.0], ["Al", -2.58, 0.0, -1.86], ["Al", 0.14, -1.63, -2.76], ["Al", 0.14, 1.63, -2.76], ["Al", 0.16, -3.23, 0.03], ["Al", 0.16, 3.23, 0.03], ["Al", 2.71, 0.0, -1.79], ["Al", 2.69, 1.55, 0.98], ["Al", 2.69, -1.55, 0.98], ["Al", 0.16, 1.6, 2.86]], "+1, not settled": [["N", -0.55, 1.89, 1.13], ["N", -0.55, -1.88, 1.14], ["N", -0.6, 0.01, -2.19], ["N", 2.36, 0.01, 0.01], ["N", -2.87, 0.01, 0.03], ["Al", -2.43, -1.62, 0.99], ["Al", -2.42, 1.64, 0.99], ["Al", -2.48, 0.01, -1.87], ["Al", 0.17, -1.6, -2.77], ["Al", 0.17, 1.61, -2.77], ["Al", 0.18, -3.21, 0.03], ["Al", 0.18, 3.22, 0.03], ["Al", 0.18, -1.61, 2.82], ["Al", 0.18, 1.62, 2.82], ["Al", 2.72, -1.55, 0.96], ["Al", 2.72, 1.56, 0.96]], "0": [["N", -0.77, 0.0, -2.11], ["N", -0.63, 1.79, 1.25], ["N", -0.63, -1.79, 1.25], ["N", 2.33, 0.0, 0.18], ["N", -3.01, 0.0, 0.18], ["Al", 0.05, -1.63, -2.63], ["Al", 0.05, 1.63, -2.63], ["Al", 2.66, 0.0, -1.65], ["Al", -2.66, 0.0, -1.7], ["Al", -2.47, -1.61, 1.14], ["Al", -2.47, 1.61, 1.14], ["Al", 0.02, -3.17, 0.24], ["Al", 0.02, 3.17, 0.24], ["Al", 2.6, 1.57, 1.13], ["Al", 2.6, -1.57, 1.13], ["Al", 0.03, -1.61, 2.93]], "-1": [["N", -0.74, 1.83, 1.12], ["N", -0.73, -1.83, 1.12], ["N", -0.8, 0.0, -2.13], ["N", 2.34, 0.0, 0.02], ["N", -3.12, 0.0, 0.05], ["Al", 2.55, 1.58, 0.98], ["Al", 2.58, 0.0, -1.82], ["Al", -0.06, -1.55, -2.75], ["Al", -0.06, 1.55, -2.75], ["Al", 2.56, -1.58, 0.98], ["Al", -2.55, -1.61, 0.99], ["Al", -2.55, 1.61, 0.99], ["Al", -0.06, -3.18, 0.08], ["Al", -0.06, 3.18, 0.08], ["Al", -2.62, 0.0, -1.84], ["Al", -0.05, -1.63, 2.79]]}}}, "notes": {"on all the methods": ["Charges from +3 to −1 were calculated, in a supercell of 64 atoms whose images lie 9.8 Å apart. There, at one mean-value k-point, away from Γ, VASP relaxed 56 defect structures with PBEsol, and then, with r²SCAN, the best at each charge that the defect held. A relaxation stops, often at its first step in the second functional, once it is predicted to gain under 4 meV more in the first or 8 meV in the second (16 after its first step), and that gain is counted. One that runs out of steps may have up to 50 meV left. The size correction (after Kumagai and Oba) uses a static permittivity of 8.4 to 10.1 by axis. Of the structures in PBEsol, 24 began from random distortions, at charges of +2, +1, 0 and −1. Where PBEsol left other forms near the best there, the lowest few were relaxed in r²SCAN too. Last, two in PBEsol began from the best structure of a nearby charge. That stage found no clearly lower state that is counted.", "At a charge of +1 at least one starting structure didn't settle, or moved atoms too far out for this cell, and is left out.", "Only the nearest neighbours are listed, so longer bonds may be left out.", "Every value leaves out spin–orbit coupling, which in r²SCAN hardly changes the host's gap.", "The host was relaxed with its symmetry kept. On a coarser k-mesh that both codes took, VASP's gap with the supercell's PAW files differs from our DFT code's in HSE06 by −0.011 eV (−0.2%), and in DD-RSH-CAM by −0.051 eV (−0.8%). The conduction-band bottom is set by our DFT code's gap, so depths below it from VASP's cells would change by as much against VASP's own.", "DD-RSH-CAM's share of exact exchange comes from the electronic permittivity in r²SCAN, and wasn't made self-consistent. Fitted to the screening in the random-phase approximation on r²SCAN's bands, its inverse range is 1.42 Å⁻¹.", "The search can still miss a lower structure. In 91 settled defects of a random sample, twelve further random starting structures at each charge that they held lowered the least energy at some Fermi level by over 0.1 eV in 11, in r²SCAN's first supercell. The median of those falls was 0.4 eV (17% of the gap), and the largest 1.9 eV. Counting unstable charges too, 27 of 424 states fell by over 0.1 eV. This record's values include no such further random structures.", "To scale any error here, 0.1 eV is 1.9% of this crystal's gap in HSE06. The tests and other runs of ours that the methods' notes cite mostly used earlier builds of the programs."], "on r²SCAN": ["Aligned by the mean electrostatic potential, HSE06's valence-band top lies 0.62 eV below r²SCAN's, and its conduction-band bottom 0.05 eV above r²SCAN's, whose gap is 4.67 eV with the supercell's settings. Unless it is said below, a deep level stays put while those edges move, so its depth changes by that edge's shift.", "With r²SCAN, VASP also relaxed the states that are stable or nearly so in a larger supercell, of 128 atoms whose images lie 11.9 Å apart, and corrected them likewise. That changed their energies by +0.01 eV at +2, +0.05 eV at +1, +0.04 eV at 0, +0.02 eV at 0 with the hole trapped and +0.02 eV at −1. The results include those changes, while the structures and the relaxation that follows a capture are the first cell's. Any other charge takes the change of the nearest one that was repeated without a trapped carrier. Counting from the valence-band top, the first cell alone gave (+2/+1) at 0.71 eV; (+1/0) unsettled at 0.99 eV; (0/−1) at 1.98 eV. Not all of that is settled.", "At the level (0/−1) the hole is localised on a single N (one with 3 Al and 1 Sr neighbours). Its energy is taken from the orbital that it empties, in the distorted cell with that orbital filled, since r²SCAN would spread it out, and moves with the valence-band top from r²SCAN to HSE06.", "At a charge of −1, it has 4 N at 2.27 to 2.34 Å, where Sc had 4 N at 2.02 to 2.07 Å. At a charge of +1, with two unpaired electrons and 72% of the atoms' spin on three N and one Sr, it has 4 N at 2.27 to 2.36 Å, where Sc had 4 N at 2.02 to 2.07 Å. At a charge of +2, with three unpaired electrons and 72% of the atoms' spin on three N and one Sr, it has 4 N at 2.29 to 2.33 Å, where Sc had 4 N at 2.02 to 2.07 Å. At a charge of 0 the defect has the localised hole. 58% of its orbital is on one N, with 17% on one Sr nearby. The N's 3 bonds to Al, of 1.83 Å, lengthen by between 0.07 and 0.10 Å, and its bond to Sr, of 2.28 Å, shortens by 0.03 Å.", "These energies put the crystal 84 meV per atom above its competing phases of other formulas, so it is taken as level with them, which narrows the chemical potentials' range or fixes them.", "At a charge of 0 the defect can capture an electron from the conduction-band bottom, which frees 3.37 eV. The atoms then move, by 1.9 amu^½ Å in mass-weighted distance, and give 0.74 eV to phonons, so the emission peaks at 2.63 eV. Of that relaxation, 0.23 eV is the correction for the cell's size, mostly for the ions' polarisation beyond it. The motion and its forces are only those within the cell. By the forces that set off that motion, the phonons' mean energy is 70 meV, and so the Huang–Rhys factor is 10. That makes the band 0.54 eV wide at half its height in the cold, and 0.57 eV at 300 K. The two states' parabolas cross 2.3 eV up, which is the classical barrier to capture without light. Any error in HSE06's gap passes into these energies. Stiff modes rule the phonons' mean energy, so the Huang–Rhys factor is a lower bound. In our tests of an earlier version of this method in GaN, emission peaks were 0.15 to 0.9 eV too low, or 4 to 26% of its gap.", "At a charge of +1 the second hole comes out 1.02 eV less deep than the first, but from plain r²SCAN, which tends to spread such carriers. So that charge may well lie lower, and its energy and levels aren't settled. By this method a hole also traps itself in the perfect crystal, by 0.40 eV, so no more than the rest of its depth binds it to the defect. Whether a charge more positive than +1 is stable isn't known, since that turns on an energy that this method can't give.", "These numbers aren't settled, and are only for information. With the Fermi level at the valence-band top, the formation energy came out at 3.52 eV at a charge of +3, 1.70 eV at +2 and 2.45 eV at +1. Counted from the valence-band top, the runs put the level (+2/+1) at 0.75 eV and the level (+1/0) at 0.96 eV.", "N₂ is taken as no richer than at 1000 K and 1 bar, and all else is at 0 K. No growth is in equilibrium with so unstable a crystal. ", "The supercell's shape and volume were held, and the strain around this Sr reaches its images, so the formation energies may be too high or too low.", "HSE06 often makes so wide a gap too narrow, by a few tenths of an eV or, in the widest, by over 2 eV, so levels may lie further from one edge or both than is given, and one just inside the true gap may be missed. The edges' error also passes into the formation energies of charged states, and of those with a shallow or localised carrier.", "The chemical potentials rest on energies at 0 K in r²SCAN, by our DFT code, of the elements, the host and any competing phases, each relaxed within its symmetry and searched for lower magnetic states in small cells. Those phases were picked from lists of known and predicted crystals by earlier calculations and learned potentials' estimates, so one may have been missed. Unmeasured cells that seem to be only the host with a little of the guest weren't counted.", "The potentials depend on a compound of which our lists have no measured structure. If it isn't really so stable, the defect would usually cost less."], "on HSE06": ["Our DFT code then relaxed the perfect cell and six of the defect's structures in HSE06, on the same lattice. The perfect cell's atoms moved by up to 0.01 Å, which gained 0.01 eV, and the defect's structures were given the same moves beforehand. The valence-band top and the gap of 5.35 eV are HSE06's by our DFT code for the crystal's own cell, whose atoms were relaxed likewise, but on a k-mesh and with its symmetry kept. That hardly changed the gap.", "The study in r²SCAN has these doubts. At a charge of +1 the second hole comes out 1.02 eV less deep than the first, but from plain r²SCAN, which tends to spread such carriers. So that charge may well lie lower, and its energy and levels aren't settled. By this method a hole also traps itself in the perfect crystal, by 0.40 eV, so no more than the rest of its depth binds it to the defect. Whether a charge more positive than +1 is stable isn't known, since that turns on an energy that this method can't give. The hybrid started only from its structures, so a level beside a charge of +1 isn't settled here either.", "At each structure's end our DFT code searched for a lower electronic state, with the net spin free. The atoms were held in that search, so it can miss a state that is lower only once they have moved. For the states that count it found none more than 0.03 eV lower.", "With r²SCAN, VASP also relaxed the states that are stable or nearly so in a larger supercell, of 128 atoms whose images lie 11.9 Å apart, and corrected them likewise. That changed their energies by +0.01 eV at +2, +0.05 eV at +1, +0.02 eV at 0 and +0.02 eV at −1. HSE06 wasn't run in that cell, and its energies at those charges are given the same changes. Any other charge takes the change of the nearest one that was repeated without a trapped carrier. Where its own hole is spread and not trapped, that state takes the change of the one without it.", "As the Fermi level rises through the gap, the defect's charge seems to go from +2 to +1, then 0, then −1. (+2/+1) isn't settled, and came out 0.50 eV above the valence-band top and 4.85 eV below the conduction-band bottom. (+1/0) isn't settled, and came out 0.97 eV above the valence-band top and 4.38 eV below the conduction-band bottom. (0/−1) lies 1.64 eV above the valence-band top and 3.71 eV below the conduction-band bottom.", "Counting from the valence-band top, the study from r²SCAN's energies, in the same gap, has (+2/+1) at 0.75 eV; (+1/0) unsettled at 0.96 eV; (0/−1) at 1.98 eV. That study's energy at a charge of 0 isn't plain r²SCAN's, whose self-interaction tends to spread a carrier. The trapped hole's energy is taken from its orbital, as calculated in the same structure without that carrier. Not all of that study's levels are settled.", "At a charge of −1, it has 4 N at 2.27 to 2.34 Å, where Sc had 4 N at 2.02 to 2.06 Å. At a charge of 0, with one unpaired electron and 64% of the atoms' spin on one N, it has 4 N at 2.27 to 2.35 Å, where Sc had 4 N at 2.02 to 2.06 Å. At a charge of +1, with two unpaired electrons and 65% of the atoms' spin on two N, it has 4 N at 2.25 to 2.34 Å, where Sc had 4 N at 2.02 to 2.06 Å. At a charge of +2, with three unpaired electrons and 65% of the atoms' spin on three N, it has 4 N at 2.29 to 2.34 Å, where Sc had 4 N at 2.02 to 2.06 Å.", "The defect's own relaxation in HSE06 gained 0.03 eV at +3, 0.01 eV at +2, 0.24 eV at +1, 0.02 eV at 0 and 0.00 eV at −1. With self-interaction taken out, the study in r²SCAN traps a hole 1.98 eV from the valence-band top, at a charge of 0. Methods can differ by half an eV or more on such a carrier, even on one structure.", "At a charge of 0 the defect can capture an electron from the conduction-band bottom, which frees 3.71 eV. The atoms then move, by 2.0 amu^½ Å in mass-weighted distance, and give 0.83 eV to phonons, so the emission peaks at 2.87 eV. Of that relaxation, 0.22 eV is the correction for the cell's size, mostly for the ions' polarisation beyond it. The motion and its forces are only those within the cell. By the forces that set off that motion, the phonons' mean energy is 71 meV, and so the Huang–Rhys factor is 12. That makes the band 0.57 eV wide at half its height in the cold, and 0.61 eV at 300 K. The two states' parabolas cross 2.5 eV up, which is the classical barrier to capture without light. Any error in HSE06's gap passes into these energies. Stiff modes rule the phonons' mean energy, so the Huang–Rhys factor is a lower bound. This hybrid's light, as it's calculated here, wasn't checked against measurement.", "HSE06 often makes so wide a gap too narrow, by a few tenths of an eV or, in the widest, by over 2 eV, so levels may lie further from one edge or both than is given, and one just inside the true gap may be missed.", "The search can miss holes that are trapped on separate anions, and the hybrid was given a further start for them only where its notes say so, on one choice of atoms. So a state with several holes may lie lower than any here, by some tenths of an eV or more, which would move or add levels on the valence band's side."], "on DD-RSH-CAM": ["Our DFT code then relaxed the perfect cell and six of the defect's structures in DD-RSH-CAM, on the same lattice. The perfect cell's atoms moved by up to 0.01 Å, which gained 0.01 eV, and the defect's structures were given the same moves beforehand. The valence-band top and the gap of 6.00 eV are DD-RSH-CAM's by our DFT code for the crystal's own cell, whose atoms were relaxed likewise, but on a k-mesh and with its symmetry kept. That hardly changed the gap. DD-RSH-CAM's share of exact exchange falls from 100% at short range to 22% at long range, which is the inverse of the crystal's electronic permittivity, and is half way between at 0.3 Å.", "The study in r²SCAN has these doubts. At a charge of +1 the second hole comes out 1.02 eV less deep than the first, but from plain r²SCAN, which tends to spread such carriers. So that charge may well lie lower, and its energy and levels aren't settled. By this method a hole also traps itself in the perfect crystal, by 0.40 eV, so no more than the rest of its depth binds it to the defect. Whether a charge more positive than +1 is stable isn't known, since that turns on an energy that this method can't give. The hybrid started only from its structures, so a level beside a charge of +1 isn't settled here either.", "At each structure's end our DFT code searched for a lower electronic state, with the net spin free. The atoms were held in that search, so it can miss a state that is lower only once they have moved. For the states that count it found none more than 0.03 eV lower.", "With r²SCAN, VASP also relaxed the states that are stable or nearly so in a larger supercell, of 128 atoms whose images lie 11.9 Å apart, and corrected them likewise. That changed their energies by +0.01 eV at +2, +0.05 eV at +1, +0.02 eV at 0 and +0.02 eV at −1. DD-RSH-CAM wasn't run in that cell, and its energies at those charges are given the same changes. Any other charge takes the change of the nearest one that was repeated without a trapped carrier. Where its own hole is spread and not trapped, that state takes the change of the one without it.", "As the Fermi level rises through the gap, the defect's charge seems to go from +2 to +1, then 0, then −1. (+2/+1) isn't settled, and came out 1.08 eV above the valence-band top and 4.92 eV below the conduction-band bottom. (+1/0) isn't settled, and came out 1.58 eV above the valence-band top and 4.42 eV below the conduction-band bottom. (0/−1) lies 2.26 eV above the valence-band top and 3.74 eV below the conduction-band bottom.", "Counting from the valence-band top, the study from r²SCAN's energies, in HSE06's gap of 5.3 eV, has (+2/+1) at 0.75 eV; (+1/0) unsettled at 0.96 eV; (0/−1) at 1.98 eV. That puts (+2/+1) 4.60 eV and (0/−1) 3.37 eV below HSE06's conduction-band bottom. That study's energy at a charge of 0 isn't plain r²SCAN's, whose self-interaction tends to spread a carrier. The trapped hole's energy is taken from its orbital, as calculated in the same structure without that carrier. Not all of that study's levels are settled.", "At a charge of −1, it has 4 N at 2.27 to 2.34 Å, where Sc had 4 N at 2.02 to 2.06 Å. At a charge of 0, with one unpaired electron and 69% of the atoms' spin on one N, it has 4 N at 2.26 to 2.33 Å, where Sc had 4 N at 2.02 to 2.06 Å. At a charge of +1, with two unpaired electrons and 69% of the atoms' spin on two N, it has 4 N at 2.25 to 2.33 Å, where Sc had 4 N at 2.02 to 2.06 Å. At a charge of +2, with three unpaired electrons and 69% of the atoms' spin on three N, it has 4 N at 2.28 to 2.33 Å, where Sc had 4 N at 2.02 to 2.06 Å.", "The defect's own relaxation in DD-RSH-CAM gained 0.07 eV at +3, 0.03 eV at +2, 0.40 eV at +1, 0.01 eV at 0 and 0.01 eV at −1. With self-interaction taken out, the study in r²SCAN traps a hole 1.98 eV from the valence-band top, at a charge of 0. Methods can differ by half an eV or more on such a carrier, even on one structure.", "At a charge of 0 the defect can capture an electron from the conduction-band bottom, which frees 3.74 eV. The atoms then move, by 1.9 amu^½ Å in mass-weighted distance, and give 0.93 eV to phonons, so the emission peaks at 2.81 eV. Of that relaxation, 0.23 eV is the correction for the cell's size, mostly for the ions' polarisation beyond it. The motion and its forces are only those within the cell. By the forces that set off that motion, the phonons' mean energy is 73 meV, and so the Huang–Rhys factor is 13. That makes the band 0.61 eV wide at half its height in the cold, and 0.65 eV at 300 K. The two states' parabolas cross 2.1 eV up, which is the classical barrier to capture without light. Any error in DD-RSH-CAM's gap passes into these energies. Stiff modes rule the phonons' mean energy, so the Huang–Rhys factor is a lower bound. This hybrid's light, as it's calculated here, wasn't checked against measurement.", "The search can miss holes that are trapped on separate anions, and the hybrid was given a further start for them only where its notes say so, on one choice of atoms. So a state with several holes may lie lower than any here, by some tenths of an eV or more, which would move or add levels on the valence band's side."]}, "run_times": ["HSE06 single point, with a search for lower states, in our DFT code, 2 runs (64 atoms): 113 to 131 s each on 8 vCPUs (AMD EPYC, Intel Xeon).", "HSE06 relaxation, with a search for lower states, in our DFT code, 7 runs (64 atoms): 65 to 1,169 s each on 8 vCPUs (AMD EPYC, Intel Xeon).", "HSE06 band edges of the host in our DFT code (16 atoms): 15 s on 16 vCPUs (AMD EPYC).", "HSE06 relaxation of the host's own cell in our DFT code (16 atoms): 73 s on 8 vCPUs (Intel Xeon).", "HSE06 band edges of the host in our DFT code (16 atoms): 43 s on 8 vCPUs (AMD EPYC).", "DD-RSH-CAM single point, with a search for lower states, in our DFT code, 2 runs (64 atoms): 195 to 198 s each on 8 vCPUs (AMD EPYC, Intel Xeon).", "DD-RSH-CAM relaxation, with a search for lower states, in our DFT code, 7 runs (64 atoms): 95 to 907 s each on 8 vCPUs (AMD EPYC, Intel Xeon).", "DD-RSH-CAM band edges of the host in our DFT code (16 atoms): 23 s on 16 vCPUs (AMD EPYC).", "DD-RSH-CAM relaxation of the host's own cell in our DFT code (16 atoms): 127 s on 8 vCPUs (Intel Xeon).", "DD-RSH-CAM band edges of the host in our DFT code (16 atoms): 192 s on 8 vCPUs (Intel Xeon).", "HSE06 single point of a reference in our DFT code, 2 runs (1 to 2 atoms): 29 to 32 s each on 8 vCPUs (AMD EPYC).", "r²SCAN single point, with a search for lower states, in our DFT code, 5 runs (64 atoms): 20 to 124 s each on 8 vCPUs (AMD EPYC, Intel Xeon).", "r²SCAN single point of a reference in our DFT code, 2 runs (1 to 2 atoms): 7 to 8 s each on 8 vCPUs (AMD EPYC)."]}